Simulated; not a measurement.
{"formula": "HfTi2NiCu2Al3", "space_group": "Amm2", "property": "optical response and colour of a metal", "method": {"name": "r²SCAN", "program": "dft", "known_error": "In our tests on 21 metals, its reflectance near 633 nm missed the measured one by 4 percentage points in the median, but by 19 to 28 in copper, TiN and AuAl₂, and in an earlier test by 38 in VN."}, "notes": ["The spectrum is that of independent particles, without local fields or spin–orbit coupling. The free electrons' damping isn't calculated, but taken as 0.1 eV. The transitions between bands are smeared by 0.1 eV, and their lifetimes, which would smooth peaks and dips, are left out.", "A reflectance is a flat surface's at normal incidence, and the colour is that of its mirror reflection in daylight. They and ε are means over polarisations. The film is free-standing and has that mean ε, and the sunlight is AM1.5G. The sphere is far smaller than the wavelength, and a value for a range is a mean over photon energy. The dip is the lowest clear local minimum from 390 to 750 nm, and its place is only rough.", "r²SCAN puts the filled d bands of Cu too high, so any transitions from them begin too low, in a true metal by some tenths of an eV.", "The lowest plasmon is taken as the first energy at which ε₁ rises through zero with an ε₂ under 2, or under 5 if that zero is sharp. The strongest peak of energy loss can lie far higher. Over 8 eV ε₁ often grazes zero, so the plasmon can be many eV wide, and another zero could have counted. Its energy hasn't been tested against measurement."], "values": {"unscreened_plasma_energy_of_free_electrons_eV": 2.42, "least_unscreened_plasma_energy_over_polarisations_eV": 1.67, "polarisation_of_plasmon_and_onset": "along a", "lowest_plasmon_eV": 16.39, "interband_onset_eV": null, "reflectance_percent": {"450 nm": 46, "550 nm": 56, "633 nm": 56, "650 nm": 56}, "permittivity_at_633_nm": {"ε1": -0.71, "ε2": 23}, "dip_in_reflectance": {"wavelength_nm": 450, "reflectance_percent": 46}, "interband_ε2": {"0.5 eV": 49, "0.75 eV": 60, "1 eV": 46, "1.25 eV": 31, "1.5 eV": 28, "2 eV": 22, "3 eV": 16, "5 eV": 9.6}, "plasmonic_quality_−ε1/ε2_at_633_nm": 0.03, "colour_CIELAB": {"L*": 79, "a*": -1, "b*": 7, "C*": 7}, "sunlight_absorbed_by_an_opaque_piece_percent": 43, "daylight_through_a_10_nm_film_percent": 23, "width_of_hyperbolic_range_eV": 0.0, "absorption_of_a_small_sphere_in_water_um2_per_um3": {"400 to 700 nm": 15, "700 to 1350 nm": 4.8}, "mean_interband_ε2_from_800_to_2500_nm": 43}, "structure": {"cell": {"a": 3.854, "b": 10.999, "c": 6.324}, "sites": [["Hf", "2a", 0, 0, 0], ["Ti", "4d", 0, 0.2058, 0.3816], ["Ni", "2a", 0, 0, 0.5782], ["Cu", "4e", 0.5, 0.1692, 0.0871], ["Al", "2b", 0.5, 0, 0.3417], ["Al", "4e", 0.5, 0.1243, 0.7072]], "relaxed_in": "r²SCAN", "starting_structure": "a calculated one from the Open Quantum Materials Database"}, "ground_state": {"method": "r²SCAN", "program": "dft", "energy_above_hull_meV_per_atom": 34, "magnetic_order": "none"}, "notes_on_the_results": {"notes": ["The free electrons' plasma energy is 2.42 eV (3.4 along a, 1.7 along b and 1.7 along c). The plasmon is given for light polarised along a, where the crystal conducts best. That polarisation's ε₁ first rises through zero at 1.21 eV, but with an ε₂ of 20 that is too damped to count as a plasmon. The lowest zero that is sharp, or has little loss, is the plasmon at 16.39 eV.", "Up to 8 eV, the mean ε₂ of the transitions between bands has local peaks of 61 at 0.7 eV and 11 at 5.4 eV. For light polarised along a, the ε₂ of the transitions between bands is already over 1 at 0.3 eV, the lowest energy that is looked at, so no onset is given. A clear window, in which it stays under 1 just above the plasmon, is looked for only where the plasmon lies under 5 eV.", "At 633 nm, by axis, ε is 1.6 + 18i along a, −1.9 + 25i along b and −1.9 + 24i along c. Depending on the polarisation, it reflects 51% along a, 59% along b and 58% along c, a contrast of 8 points.", "The absorption of a small sphere of it in water has no strong, clear peak between 0.5 and 5 eV, but rises to 44 μm² per μm³ by 5 eV. The sphere's plasmon needs ε₁ near −3.5 and a small ε₂.", "From 1.41 eV to 2.77 eV, ε₁ is negative for one polarisation and positive for another, and that is the widest of several such stretches. But to count as hyperbolic it has to be larger in size than ε₂ in both, and no such range is 0.05 eV wide. Within that stretch it comes nearest at 2.57 eV, where ε is 2.5 + 14i along a, −2.2 + 15i along b and −2.5 + 14i along c."]}, "run_times": {"this_property": ["r²SCAN single point with independent-particle optics (9 atoms, 539 k-points, 120 bands, k·p interpolation between the k-points): 2.2 min on 4 vCPUs (AMD EPYC)."]}}